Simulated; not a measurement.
{"formula": "Sr3Ag7Ge4", "space_group": "C2/m", "property": "plasma frequency and Fermi velocity", "method": {"name": "r²SCAN", "program": "The DFT code and BoltzTraP2 26.3.1", "known_error": "In our tests on 28 metals, its plasma frequencies missed the measured ones by 13% in the median and were mostly too high, most of all in the magnets Fe and FeSn, at 1.7 and 2.6 times the measured."}, "notes": ["BoltzTraP2 interpolated the bands from 1412 irreducible k-points. The sums over the Fermi surface are at 300 K, without spin–orbit coupling. The plasma frequency is Drude's, unscreened. All electrons are taken to have one mean free path λ, which isn't calculated. Correlations that make electrons heavier are left out."], "structure": {"cell": {"a": 16.825, "b": 4.533, "c": 9.866, "beta": 126.01}, "sites": [["Sr", "2a", 0, 0, 0], ["Sr", "4i", 0.3087, 0, 0.3088], ["Ag", "2c", 0, 0, 0.5], ["Ag", "4i", 0.1444, 0, 0.4056], ["Ag", "4i", 0.3196, 0, 0.9724], ["Ag", "4i", 0.4948, 0, 0.719], ["Ge", "4i", 0.1174, 0, 0.8325], ["Ge", "4i", 0.3306, 0, 0.7029]], "relaxed_in": "r²SCAN", "starting_structure": "a calculated one from the Alexandria database"}, "values": {"plasma_frequency_eV": 3.13, "rms_fermi_velocity_1e5_m_per_s": 4.84, "resistivity_times_mean_free_path_1e-16_ohm_m2": 25.2, "lowest_plasma_frequency_eV": 2.3, "highest_plasma_frequency_eV": 4.21, "resistivity_times_mean_free_path_along_best_axis_1e-16_ohm_m2": 14.1, "resistivity_times_mean_free_path_along_worst_axis_1e-16_ohm_m2": 45.6}, "ground_state": {"method": "r²SCAN", "program": "dft", "energy_above_hull_meV_per_atom": 88, "magnetic_order": "none"}, "notes_on_the_results": {"notes": ["The plasma frequency is 4.21 eV along b, 2.52 normal to the bc plane and 2.30 along c, with a root mean square of 3.13. On their own k-mesh, these sums have 0.35 states per eV and atom at the Fermi level.", "The resistivity times λ is 14.1 × 10⁻¹⁶ Ω m² along b, 38.1 at 2° from the normal to the bc plane and 45.6 at 2° from c, with a harmonic mean of 25.2."]}, "run_times": {"this_property": ["r²SCAN single point with band energies, 8 runs (14 atoms, 144 k-points): from 19 s (bands at 72 k-points) to 76 s (bands at 473 k-points) on 16 vCPUs (AMD EPYC), summing to 6.0 min.", "BoltzTraP2, band interpolation and Boltzmann transport, 4 runs (14 atoms, 7 bands): from 3 s (184 irreducible k-points) to 10 s (1,412 irreducible k-points) on 4 vCPUs (AMD EPYC), summing to 20 s.", "Together these used 97 vCPU-minutes."]}}